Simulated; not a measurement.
{"material": "ScGe2", "structure_type": "space group Cmcm", "space_group": "Cmcm (63)", "method": "Plane-wave PAW DFT, on a perfect, fully ordered crystal. r²SCAN, PBEsol and RPBE each relaxed it at 0 K within its space group, and searched its primitive cell for a lower electronic or magnetic state. Each keeps its own lattice. The main method is r²SCAN, whose lattice and moments any further method takes, with no such search. Spin–orbit coupling is left out unless it's named. The linearised Boltzmann equation was solved with harmonic phonons and their couplings from density-functional perturbation theory. It leaves out thermal expansion, anharmonicity, defects, and scattering by other electrons or by spins. A mean resistivity is that of the mean conductivity. A mean free path is the Fermi surface's ρλ over the resistivity, unless it's weighted by the current.", "lab_check": "This method missed its lab check. At room temperature the main method differed from the measured phonon-limited resistivities of 10 compounds by a factor of 1.6 on average (7 too low). Studies of one compound can differ by 70%. It differed from 16 less certain values, most of which include defects' resistance, by a factor of 1.9 on average (15 too low).", "conventional_cell_by_method": {"r²SCAN": {"a_A": 3.8665, "b_A": 15.0658, "c_A": 3.7867}, "PBEsol": {"a_A": 3.8584, "b_A": 14.6403, "c_A": 3.7769}, "RPBE": {"a_A": 3.9515, "b_A": 15.087, "c_A": 3.8572}}, "primitive_cell_in_r²SCAN": {"vectors_A": [[1.9332, -7.5329, 0.0], [1.9332, 7.5329, 0.0], [0.0, 0.0, 3.7867]], "fractional_sites": [["Sc", 0.8971, 0.1029, 0.25], ["Sc", 0.1029, 0.8971, 0.75], ["Ge", 0.5558, 0.4442, 0.25], ["Ge", 0.4442, 0.5558, 0.75], ["Ge", 0.2516, 0.7484, 0.25], ["Ge", 0.7484, 0.2516, 0.75]]}, "by_method": {"r²SCAN": {"resistivity_uohm_cm": {"295 K": {"along a": 19.2, "along b": 31.7, "along c": 13.3, "mean": 18.9}, "373 K": {"along a": 24.7, "along b": 40.8, "along c": 17.2, "mean": 24.4}, "673 K": {"along a": 45.1, "along b": 75.9, "along c": 32.0, "mean": 45.0}}, "at_295_K": {"mean_free_path_nm": {"along a": 6.72, "along b": 6.11, "along c": 7.16}, "current_weighted_mean_free_path_nm": {"along a": 7.18, "along b": 6.67, "along c": 7.5}}, "on_the_0_K_Fermi_surface": {"electron_phonon_coupling": 0.498, "transport_coupling": {"along a": 0.545, "along b": 0.516, "along c": 0.524}, "log_mean_phonon_meV": 16.7, "squared_plasma_energy_eV2": {"along a": 31.5, "along b": 18.4, "along c": 43.8}}}, "PBEsol": {"resistivity_uohm_cm": {"295 K": {"along a": 17.4, "along b": 22.9, "along c": 11.6, "mean": 16.0}, "373 K": {"along a": 22.3, "along b": 29.5, "along c": 14.9, "mean": 20.6}, "673 K": {"along a": 40.6, "along b": 54.8, "along c": 27.7, "mean": 38.0}}, "at_295_K": {"mean_free_path_nm": {"along a": 7.66, "along b": 7.28, "along c": 8.23}, "current_weighted_mean_free_path_nm": {"along a": 8.21, "along b": 7.91, "along c": 8.62}}, "on_the_0_K_Fermi_surface": {"electron_phonon_coupling": 0.427, "transport_coupling": {"along a": 0.459, "along b": 0.44, "along c": 0.439}, "log_mean_phonon_meV": 17.3, "squared_plasma_energy_eV2": {"along a": 29.0, "along b": 21.5, "along c": 42.0}}}, "RPBE": {"resistivity_uohm_cm": {"295 K": {"along a": 21.0, "along b": 29.3, "along c": 14.1, "mean": 19.6}, "373 K": {"along a": 27.0, "along b": 37.7, "along c": 18.1, "mean": 25.2}, "673 K": {"along a": 48.9, "along b": 70.0, "along c": 33.6, "mean": 46.5}}, "at_295_K": {"mean_free_path_nm": {"along a": 6.48, "along b": 6.1, "along c": 6.92}, "current_weighted_mean_free_path_nm": {"along a": 6.91, "along b": 6.64, "along c": 7.25}}, "on_the_0_K_Fermi_surface": {"electron_phonon_coupling": 0.483, "transport_coupling": {"along a": 0.527, "along b": 0.493, "along c": 0.503}, "log_mean_phonon_meV": 15.6, "squared_plasma_energy_eV2": {"along a": 27.8, "along b": 19.1, "along c": 40.2}}}}, "mean_resistivity_at_295_K": {"range_across_methods_as_percent_of_their_mean": 20.0, "over_copper's_in_the_same_functional": {"r²SCAN": 11.4, "PBEsol": 9.85, "RPBE": 10.5}}, "convergence_in_r²SCAN_at_295_K": {"meshes": {"electrons": [16, 16, 16], "phonons": [4, 4, 4], "scattering": [16, 16, 16]}, "compared_with": "only a scattering mesh of half the divisions", "largest_change_of_the_resistivity_along_an_axis_percent": 0.2}, "run_times": ["r²SCAN relaxation of the crystal, with a search for lower electronic states, in the DFT code (6 atoms): 121 s on 32 vCPUs (AMD EPYC).", "PBEsol relaxation of the crystal, with a search for lower electronic states, in the DFT code (6 atoms): 297 s on 32 vCPUs (Intel Xeon).", "RPBE relaxation of the crystal, with a search for lower electronic states, in the DFT code (6 atoms): 185 s on 32 vCPUs (Intel Xeon).", "r²SCAN phonons and phonon-limited resistivity, in the DFT code (6 atoms): 170 s on one H100.", "PBEsol phonons and phonon-limited resistivity, in the DFT code (6 atoms): 96 s on one H100.", "RPBE phonons and phonon-limited resistivity, in the DFT code (6 atoms): 1,441 s on 32 vCPUs (Intel Xeon).", "r²SCAN phonons and phonon-limited resistivity, in the DFT code (6 atoms): 3,565 s on 32 vCPUs (Intel Xeon).", "PBEsol phonons and phonon-limited resistivity, in the DFT code (6 atoms): 1,348 s on 32 vCPUs (AMD EPYC).", "RPBE phonons and phonon-limited resistivity, in the DFT code (6 atoms): 114 s on one H100."]}